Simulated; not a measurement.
{"material": "4 layers of MoSe₂, stacked as AbA BcB CaC BcB", "series": ["4 layers of MoSe₂: the stacking changes"], "method": "Plane-wave PAW DFT in VASP, with static nuclei and a dipole correction, for a free-standing stack. It's relaxed in r²SCAN+rVV10 at 380 eV and 12×12 k-points, and again in each of rev-vdW-DF2, optB86b-vdW and LDA, on that method's own lattice. The lattice is the lone layer's. HSE06-D3(BJ) gives single points on the r²SCAN+rVV10 structures, at 350 eV and 6×6 k-points. Levels are generalised Kohn–Sham ones, on the mesh and the lines of symmetry, or for HSE06 on its mesh and at the main method's edges and valleys. Spin–orbit coupling is left out unless it's named, and starts with spin were tried in r²SCAN+rVV10. Each layer's type of structure is assumed, and it may never have been made in that form. The stacking is chosen, and keeps its threefold symmetry. It needn't be the lowest. The FFT grids are set by hand, so that compared runs share them, and VASP warns wherever one is under its accurate size.", "definitions": "A stacking's letters are its planes' sites from the bottom, with capitals for the anions and a space between layers. Two layers are parallel if the sites run the same way from the first plane of each to its second. The binding energy is against the layers alone on the same lattice, per area of one interface, and a spacing is between the facing planes of atoms. The potential's step is the electrostatic potential in the vacuum above less that below, and so is positive where the dipole points up. An electron's vacuum level is that much higher below than above. The polarisation is the dipole per area, which is ε₀ times the step. The moved electrons are those that cross the middle of a gap as the layers are put together.", "known_errors": ["Against measurements, r²SCAN+rVV10's mean absolute error, as a share of their mean, is 16% for the steps of BN's and four dichalcogenides' parallel stacks of 2 to 6 layers (chiefly Wang et al., arXiv:2108.07659, and Cao et al., arXiv:2407.20303; 14 values, mostly too low; 18% in changes between like cases, with 13 of 16 the right way; mark met); 0.3% for hexagonal layers' lattice constants, against their bulk crystals' (11 values, mostly too high; 2.2% in changes between like cases, with 53 of 53 the right way; mark met); 1.6% for the distances between layers' middles, against their bulk crystals' (13 values, mostly too high; 3.4% in changes between like cases, with 67 of 67 the right way; mark met). The marks are our own, and were set beforehand.", "r²SCAN+rVV10's steps are 10% off measured ones in bilayers and 20% in thicker stacks, for BN and dichalcogenides. It puts MoS₂'s above those of WS₂, MoSe₂ and WSe₂, where the one study of all four puts it lowest.", "The LDA has no long-range dispersion. Its binding energies in an early sample of bilayers differ from r²SCAN+rVV10's by 34% (144 cases, mostly below, and 50% at worst).", "Band edges and gaps weren't checked against measurements. These methods' gaps, HSE06's included, are usually under a free layer's quasiparticle gap."], "layers": [{"layer": "MoSe₂", "structure": "trigonal prismatic (H)", "r²SCAN+rVV10": {"own_lattice_constant_A": 3.302, "strain_percent": 0.0, "size_of_its_own_step_V": 0.0}}], "each_layer_against_the_one_below": ["parallel", "parallel", "parallel"], "lattice_constant_A": {"r²SCAN+rVV10": 3.302, "rev-vdW-DF2": 3.294, "optB86b-vdW": 3.291, "LDA": 3.244}, "binding_energy_meV_per_A2": {"r²SCAN+rVV10": 21.7, "LDA": 12.91}, "spacings_from_the_bottom_A": {"r²SCAN+rVV10": [3.251, 3.245, 3.252], "rev-vdW-DF2": [3.153, 3.154, 3.153], "optB86b-vdW": [3.167, 3.168, 3.167], "LDA": [3.039, 3.044, 3.04]}, "potential's_step_mV": {"r²SCAN+rVV10": -49.7, "rev-vdW-DF2": -55.1, "optB86b-vdW": -52.5, "LDA": -69.0, "HSE06-D3(BJ)": -48.1}, "methods_agree_on_its_sign": "yes", "polarisation_pC_per_m": {"r²SCAN+rVV10": -0.44, "rev-vdW-DF2": -0.488, "optB86b-vdW": -0.465, "LDA": -0.611, "HSE06-D3(BJ)": -0.426}, "rise_of_the_mean_potential_at_the_atoms_from_each_layer_to_the_next_mV": {"r²SCAN+rVV10": [-40.6, -47.6, 38.4], "rev-vdW-DF2": [-43.6, -52.1, 40.7], "rev-vdW-DF2 with spin–orbit coupling": [-43.8, -52.1, 40.8], "optB86b-vdW": [-42.2, -49.7, 39.4], "LDA": [-53.7, -64.9, 49.6], "HSE06": [-38.8, -46.3, 36.9]}, "electrons_moved_up_across_each_gap_1e12_per_cm2": {"r²SCAN+rVV10": [1.41, 1.52, -1.41]}, "gap_eV": {"r²SCAN+rVV10": 1.126, "rev-vdW-DF2": 0.935, "rev-vdW-DF2 with spin–orbit coupling": 0.913, "optB86b-vdW": 0.962, "LDA": 0.845, "HSE06": 1.546}, "valence_and_conduction_edges_against_the_vacuum_above_eV": {"r²SCAN+rVV10": [-5.224, -4.098], "rev-vdW-DF2": [-5.212, -4.277], "rev-vdW-DF2 with spin–orbit coupling": [-5.196, -4.283], "optB86b-vdW": [-5.18, -4.218], "LDA": [-5.158, -4.313], "HSE06": [-5.424, -3.878]}, "their_places": {"r²SCAN+rVV10": ["Γ, with 5%, 34%, 48% and 12% on the layers from the bottom", "0.56 of the way from Γ to K, with 25%, 40%, 25% and 11% on the layers from the bottom"], "rev-vdW-DF2 with spin–orbit coupling": ["Γ, with 5%, 32%, 50% and 13% on the layers from the bottom", "0.56 of the way from Γ to K, with 27%, 39%, 24% and 11% on the layers from the bottom"], "HSE06": ["Γ, with 6%, 34%, 48% and 12% on the layers from the bottom", "0.56 of the way from Γ to K, with 24%, 39%, 26% and 11% on the layers from the bottom"]}, "r²SCAN+rVV10_structure": {"cell_A": [[2.8598, -1.6511, 0.0], [2.8598, 1.6511, 0.0], [0.0, 0.0, 37.0]], "fractional_positions": {"Se": "0.0000 0.0000 0.1887; 0.0000 0.0000 0.2785; 0.3333 0.3333 0.3664; 0.3333 0.3333 0.4561; 0.6667 0.6667 0.5438; 0.6667 0.6667 0.6336; 0.3333 0.3333 0.7215; 0.3333 0.3333 0.8113", "Mo": "0.3333 0.3333 0.2336; 0.6667 0.6667 0.4112; 0.0000 0.0000 0.5887; 0.6667 0.6667 0.7664"}}, "run_times": ["r²SCAN+rVV10 relaxation in VASP, 3 runs (3 atoms): 43 to 107 s each on 8 vCPUs (AMD EPYC).", "r²SCAN+rVV10 relaxation in VASP (12 atoms): 314 s on 16 vCPUs (AMD EPYC).", "r²SCAN+rVV10 single point and bands in VASP (12 atoms): 419 s on 32 vCPUs (AMD EPYC).", "rev-vdW-DF2 relaxation in VASP, 3 runs (3 to 12 atoms): 55 to 529 s each on 8 vCPUs (AMD EPYC).", "rev-vdW-DF2 single point and bands in VASP (12 atoms): 218 s on 16 vCPUs (Intel Xeon).", "rev-vdW-DF2 single point and bands with spin–orbit coupling in VASP (12 atoms): 720 s on 32 vCPUs (AMD EPYC).", "optB86b-vdW relaxation in VASP, 3 runs (3 to 12 atoms): 57 to 306 s each on 8 vCPUs (AMD EPYC).", "optB86b-vdW single point and bands in VASP (12 atoms): 158 s on 16 vCPUs (AMD EPYC).", "LDA relaxation in VASP, 3 runs (3 to 12 atoms): 30 to 269 s each on 8 vCPUs (AMD EPYC).", "LDA single point and bands in VASP (12 atoms): 135 s on 16 vCPUs (AMD EPYC).", "r²SCAN+rVV10 single points with spin in VASP (12 atoms): 806 s on 16 vCPUs (Intel Xeon).", "r²SCAN+rVV10 single points of the layers, together and alone, in VASP (12 atoms): 347 s on 16 vCPUs (AMD EPYC).", "HSE06-D3(BJ) single point in VASP (12 atoms): 866 s on 32 vCPUs (AMD EPYC)."]}